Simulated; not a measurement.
{"formula": "Sr5Al2Sb6", "space_group": "Pnma", "property": "Bader charges", "method": {"name": "r²SCAN+rVV10, with Bader's analysis of the density", "program": "our DFT code", "known_error": "In our tests on over 100 crystals, our DFT code's and VASP's mean charges of an element differed by 0.01 e in the median, and by about 0.3 e at most, in perchlorates, where our DFT code's match a calculation with all the electrons."}, "notes": ["Sites are numbered by element in the order of the structure's list, and are given only where an element's atoms differ by 0.05 e or more.", "A Bader charge is not an oxidation state: in a salt it's usually smaller, and in an alloy it also counts how the atoms share the space.", "Our own script averages the atoms' charges, and gives any maximum of the density on a bond between two like atoms of a non-metal or metalloid to those atoms.", "The values leave out spin–orbit coupling.", "The remaining notes are on the crystal's structure and ground state.", "Without spin–orbit coupling, a narrow gap in r²SCAN+rVV10 of a compound of Sb, Te, Hg or Tl can be too wide as well as too narrow."], "structure": {"cell": {"a": 12.142, "b": 10.366, "c": 13.404}, "sites": [["Sr", "4c", 0.1618, 0.25, 0.1862], ["Sr", "8d", 0.0804, 0.0257, 0.763], ["Sr", "8d", 0.1688, 0.0212, 0.4648], ["Al", "4c", 0.3114, 0.25, 0.799], ["Al", "4c", 0.4216, 0.25, 0.5665], ["Sb", "4c", 0.1491, 0.25, 0.9359], ["Sb", "4c", 0.3549, 0.25, 0.3779], ["Sb", "4c", 0.4542, 0.25, 0.1213], ["Sb", "4c", 0.5018, 0.25, 0.9095], ["Sb", "8d", 0.1731, 0.5557, 0.1703]], "relaxed_in": "r²SCAN+rVV10", "starting_structure": "a calculated one from the Materials Project"}, "values": {"mean_charges_e": {"Sr": 1.41, "Al": 1.65, "Sb": -1.72}, "charges_of_unlike_sites_e": {"Al1": 1.62, "Al2": 1.69, "Sb1": -1.87, "Sb2": -1.84, "Sb3": -1.27, "Sb4": -1.5, "Sb5": -1.93}, "mean_basin_volumes_Å3": {"Sr": 21.2, "Al": 10.9, "Sb": 49.0}}, "ground_state": {"method": "r²SCAN+rVV10", "program": "our DFT code", "energy_above_hull_meV_per_atom": 0, "magnetic_order": "none"}, "run_times": {"this_property": ["Our DFT code, r²SCAN+rVV10 single point with Bader charges (52 atoms, 24 k-points): 80 s on 16 vCPUs (AMD EPYC)."]}}